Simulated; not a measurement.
{"formula": "Ca2Ir2B", "space_group": "Immm", "property": "Bader charges", "method": {"name": "r²SCAN, with Bader's analysis of the density", "program": "our DFT code", "known_error": "In our tests on over 100 crystals, our DFT code's and VASP's mean charges of an element differed by 0.01 e in the median, and by about 0.3 e at most, in perchlorates, where our DFT code's match a calculation with all the electrons."}, "notes": ["A Bader charge is not an oxidation state: in a salt it's usually smaller, and in an alloy it also counts how the atoms share the space.", "Our own script averages the atoms' charges, and gives any maximum of the density on a bond between two like atoms of a non-metal or metalloid to those atoms.", "Electrons between the atoms, as in an electride, count as an atom's unless the density has a maximum there.", "The values leave out spin–orbit coupling."], "structure": {"cell": {"a": 3.24, "b": 6.015, "c": 9.177}, "sites": [["Ca", "4i", 0, 0, 0.296], ["Ir", "4g", 0, 0.2273, 0], ["B", "2b", 0, 0.5, 0.5]], "relaxed_in": "r²SCAN", "starting_structure": "a calculated one from the Alexandria database"}, "values": {"mean_charges_e": {"Ca": 1.31, "Ir": -1.32, "B": 0.01}, "mean_basin_volumes_Å3": {"Ca": 13.3, "Ir": 26.5, "B": 9.8}}, "ground_state": {"method": "r²SCAN", "program": "our DFT code", "energy_above_hull_meV_per_atom": 90, "magnetic_order": "none"}, "run_times": {"this_property": ["Our DFT code, r²SCAN single point with Bader charges (5 atoms, 1,152 k-points): 24 s on 4 vCPUs (Intel Xeon)."]}}